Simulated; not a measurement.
{"formula": "HfZr3O8", "space_group": "P1", "property": "surface energy and band edges", "of": {"face": "(-1 1 1)", "terminations": ["half a plane of O, with O at 0.28 Å and O at 0.42 Å beneath it as cut", "half a plane of O, with 2 O at 0.82 Å beneath it as cut"]}, "method": {"name": "r²SCAN on a slab, with HSE06 for the band edges that are marked so", "program": "dft", "known_error": "We haven't tested such a face's values against measurement."}, "notes": ["The cut leaves half of one plane on each side, and a face that ends in a whole plane can have very different values.", "The cut breaks 12.0 Zr–O (2.04 to 2.27 Å) and 4.4 Hf–O (2.11 to 2.14 Å) bonds per nm², for the two new faces together.", "The slab's two sides differ, so its energy and stress are their means, and any pair of numbers is in the order of the terminations.", "The slab is bare and stoichiometric. A learned potential (PET-OMat) chose its cut and starting positions, from which r²SCAN relaxed it, with its middle held. A reconstruction may have been missed.", "The values leave out spin–orbit coupling.", "The remaining notes are on the crystal's structure and ground state.", "The gap in r²SCAN is typically 20 to 30% too narrow, by our tests."], "caution": "Some of these results are doubtful; see the notes after them.", "values": {"mean_surface_energy_J_per_m2": 1.35, "ionisation_energy_eV": null, "electron_affinity_eV": null, "mean_tensile_surface_stress_averaged_over_directions_N_per_m": 4.2, "outer_atoms_move_out_from_slab_middle_A": [{"O": -0.13}, {"O": -0.47}]}, "structure": {"cell": {"a": 5.062, "b": 5.088, "c": 5.276, "alpha": 89.92, "beta": 89.98, "gamma": 89.85}, "sites": [["Hf", "1a", 0, 0, 0], ["Zr", "1a", 0.0015, 0.4996, 0.5627], ["Zr", "1a", 0.534, 0.9992, 0.501], ["Zr", "1a", 0.5339, 0.4999, 0.0624], ["O", "1a", 0.1996, 0.8585, 0.6688], ["O", "1a", 0.2, 0.3551, 0.8999], ["O", "1a", 0.3337, 0.8597, 0.1672], ["O", "1a", 0.3392, 0.361, 0.4006], ["O", "1a", 0.732, 0.7508, 0.8025], ["O", "1a", 0.7329, 0.2495, 0.7626], ["O", "1a", 0.8059, 0.7519, 0.3005], ["O", "1a", 0.807, 0.2502, 0.261]], "relaxed_in": "r²SCAN", "starting_structure": "an ordered model of a disordered alloy, made by putting other elements into a structure from the Materials Project or the Crystallography Open Database and relaxing it with the learned potential PET-OMat", "slab": {"atoms": 144, "thickness_A": 17.8, "surface_cell": {"a": 7.31, "b": 12.54, "gamma": 88.7}}}, "ground_state": {"method": "r²SCAN", "program": "dft", "energy_above_hull_meV_per_atom": 18, "magnetic_order": "none"}, "notes_on_the_results": {"notes": ["Once relaxed, the slab seems to have an electric field inside, which tilts its levels from one face to the other. So its levels are unreliable, and aren't given as values.", "Relaxing forms new Zr–O bonds of 2.06 Å in place of severed ones.", "It moves O atoms by up to 1.1 Å, so the values are of a face that has rearranged, and may no longer end as it was cut."]}, "run_times": {"this_property": ["The learned potential PET-OMat, first guess at the structure, which DFT may not use (12 atoms): 9 s on 4 vCPUs (AMD EPYC).", "The learned potential PET-OMat, screening and relaxations of candidate slabs, 5 runs (at most 128 atoms): from 73 s (1 face) to 3.6 min (12 faces) on 16 vCPUs, summing to 11 min.", "r²SCAN single point, 30 runs: from 9 s (24 atoms, 54 k-points) to 12 min (144 atoms, 40 k-points, cell with vacuum) on 16 vCPUs (AMD EPYC), summing to 69 min.", "r²SCAN single point, 5 runs (12 atoms): from 11 s (81 k-points) to 14 s (80 k-points) on 4 vCPUs (AMD EPYC), summing to 64 s.", "r²SCAN relaxation in a fixed cell, 4 runs (6 k-points, cell with vacuum): from 70 s (96 atoms, 6 steps) to 3.2 min (144 atoms, 6 steps) on 16 vCPUs (AMD EPYC), summing to 8.5 min.", "r²SCAN single point with band energies, 2 runs (144 atoms, 6 k-points, bands at 17 k-points, cell with vacuum): 3.5 to 4.7 min each on 16 vCPUs (AMD EPYC).", "r²SCAN single point with band energies, 2 runs (12 atoms, bands at 1 k-point): 8 s (36 k-points) and 10 s (48 k-points) on 4 vCPUs (AMD EPYC).", "HSE06 single point with band energies (12 atoms, 36 k-points, bands at 3 k-points): 55 s on 16 vCPUs (Intel Xeon).", "HSE06 single point, 2 runs (96 atoms, 2 k-points, cell with vacuum): 36 to 39 min each on 16 vCPUs (AMD EPYC).", "Together these used 46 vCPU-hours.", "These runs were for 9 cuts of its faces together."]}}